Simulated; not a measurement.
{"conductor": "OsSi (CsCl type)", "space_group": "Pm-3m (221)", "shape": "a free-standing wire along [111]", "atoms_in_the_bare_cut's_repeat": "Os5Si5", "nominal_diameter_nm_at_r²SCAN's_lattice": 0.56, "series": ["The wires of OsSi (CsCl type) along [111]"], "about": "The ballistic conductance counts the channels that are open along the current, with the atoms at rest. It's the most that this perfect periodic structure could pass, with ideal contacts, and isn't a resistivity: a real line conducts far less once it's longer than a mean free path, and roughness can scatter its surface's states most.", "method": "Plane-wave PAW DFT in VASP, in r²SCAN, PBEsol and RPBE, at 450 eV, with the datasets Si and Os, about 11 Å of vacuum and no dipole correction. The structure is r²SCAN's, and in PBEsol and RPBE it's scaled evenly to that method's own bulk volume, without being relaxed again. The self-consistent run, which gives the work function, has a Gaussian smearing of 0.06 eV, and k-points that span 60 Å or more. In its fixed potential we took the bands and their slopes at 49 k-points in r²SCAN, on a mesh that is 4 times as fine near the Fermi level. Our own script then continued each level linearly across its cell of that mesh, found the chemical potential at 300 K, and averaged the number of open channels over the electrons' energies. The bulk's values are calculated likewise, along the same direction. The nominal diameter and cross-section are those of a cylinder that holds the conductor's atoms at the bulk's mean volume for an atom. The excess energy is at 0 K, over as much of the bulk crystal as its atoms make. 1 fΩ m² is 10⁻¹⁵ Ω m², and one quantum is 77.5 µS.", "structure_found_by": "Of the round cuts of about this diameter through the crystal, we took the one that breaks the fewest bonds for its girth and keeps near the formula, by a count of bonds and not by DFT. It keeps r²SCAN's bulk lattice along its axis, in the shortest repeat. PBEsol relaxed all its atoms, both as cut and from a shaken start with no symmetry. The shaken one ended 0.021 eV lower, and r²SCAN then relaxed that. Longer repeats and other packings weren't searched, so it needn't be the lowest form, and a real wire might reconstruct or break up. r²SCAN's relaxation has 0.1 eV of smearing, and k-points that span 80 Å or more. With those it also tried a start with parallel moments and one with mixed signs. The cell is 0.020 eV lower with moments, so it was relaxed again with them, and the other methods start from those. Each method's final run also started from larger moments, whose state is taken, with no further relaxation, if it's over 3 meV lower. r²SCAN was also searched again with its final run's settings, from parallel and mixed moments, and the lowest settled state is taken if it's over 3 meV lower, in that method alone and with no further relaxation. Another magnetic order may be lower still.", "tests": "Our sums gave free electrons' exact conductance within 1% in one, two and three dimensions, but they can miscount at a node or a small gap, usually upwards, unless the mesh there is very fine. Several metals' bulk conductances are within about 1% of those that a second code, our DFT code, gave by another method, and CoSi's and CuAl2's within 3%. A finer mesh moved most tested bulks' by at most about 1%. In six wires, of Cu, Ru, Mo, NiAl, CoSi and NbAs, a cutoff of 600 eV, 5 Å more vacuum or denser k-points in the self-consistent run moved r²SCAN's conductance by at most 1.3%, its excess energy by 0.2% and its work function by 0.09 eV (2%). Two other settings matter more. ", "lab_check": "The conductance hasn't been checked against measurements. The work functions missed our check, on 24 clean faces of ten elements, in films of 1.5 nm or more, against Derry, Kern and Worth's recommended values (as arXiv:1902.07811 quotes them). On average r²SCAN's were 0.28 eV (5.9%) off, PBEsol's 0.20 eV (4.2%) and RPBE's 0.41 eV (8.7%), mostly too low, where our mark was 5%. Their changes between faces were 38 to 43% off, against a mark of 35%, though about 89% had the right sign.", "doubts": ["Some of these results are doubtful; see the notes after them."], "results": {"r²SCAN": {"ballistic_conductance_along": {"[111]": {"in_quanta_of_2e2_over_h": 1.59, "per_area_of_the_cross_section_per_fOhm_m2": 0.493, "the_bulk's_per_fOhm_m2": 0.47, "over_the_bulk's": 1.05, "quanta_with_the_chemical_potential_shifted_by_eV": {"-0.2": 2.82, "-0.1": 2.3, "+0.1": 1.76, "+0.2": 2.83}, "percent_in_the_up_spin": 36, "conductivity_over_the_bulk's_if_all_states_had_one_lifetime": 0.4}}, "density_of_states_at_the_chemical_potential_per_eV_and_atom_of_the_conductor": 0.295, "the_bulk's_density_of_states": 0.127, "work_function_eV": 4.85, "excess_energy_eV_per_atom": 1.482, "excess_energy_per_nominal_surface_J_m2": 2.63, "moments_in_the_atoms'_spheres_muB": {"least": -0.09, "most": 0.81, "sum": 2.0}}, "PBEsol": {"lengths_scaled_by": 0.9995, "ballistic_conductance_along": {"[111]": {"in_quanta_of_2e2_over_h": 2.59, "per_area_of_the_cross_section_per_fOhm_m2": 0.806, "the_bulk's_per_fOhm_m2": 0.486, "over_the_bulk's": 1.66, "quanta_with_the_chemical_potential_shifted_by_eV": {"-0.2": 3.33, "-0.1": 2.61, "+0.1": 2.13, "+0.2": 2.45}, "percent_in_the_up_spin": 43, "conductivity_over_the_bulk's_if_all_states_had_one_lifetime": 0.353}}, "density_of_states_at_the_chemical_potential_per_eV_and_atom_of_the_conductor": 1.25, "the_bulk's_density_of_states": 0.135, "work_function_eV": 4.89, "excess_energy_eV_per_atom": 1.602, "excess_energy_per_nominal_surface_J_m2": 2.85, "moments_in_the_atoms'_spheres_muB": {"least": 0.0, "most": 0.43, "sum": 1.04}}, "RPBE": {"lengths_scaled_by": 1.0104, "ballistic_conductance_along": {"[111]": {"in_quanta_of_2e2_over_h": 2.08, "per_area_of_the_cross_section_per_fOhm_m2": 0.634, "the_bulk's_per_fOhm_m2": 0.495, "over_the_bulk's": 1.28, "quanta_with_the_chemical_potential_shifted_by_eV": {"-0.2": 3.1, "-0.1": 2.38, "+0.1": 2.2, "+0.2": 2.94}, "percent_in_the_up_spin": 42, "conductivity_over_the_bulk's_if_all_states_had_one_lifetime": 0.343}}, "density_of_states_at_the_chemical_potential_per_eV_and_atom_of_the_conductor": 0.8, "the_bulk's_density_of_states": 0.145, "work_function_eV": 4.71, "excess_energy_eV_per_atom": 1.284, "excess_energy_per_nominal_surface_J_m2": 2.24, "moments_in_the_atoms'_spheres_muB": {"least": -0.01, "most": 0.64, "sum": 1.66}}, "PBEsol+SOC": {"no_result": "It's magnetic in PBEsol, and we added spin–orbit coupling only where there are no moments."}}, "agreement_on_the_conductance_per_area": {"[111]": {"range_across_methods_as_percent_of_their_mean": 49, "it_is": "above the bulk's in every method"}}, "inside_the_wire": {"about": "In r²SCAN. The shares of the conductance along [111] weigh each state by its projections on the atoms' spheres, which favour d orbitals.", "a_bond_joins_atoms_of_the_ideal_cut_within_A": 3.05, "percent_of_the_bulk's_bonds_lost": 46, "mean_change_in_a_bond's_length_percent": -0.0, "widest_distance_across_between_nuclei_A": 4.6, "percent_of_atoms_that_lost_a_bond": 100, "percent_of_the_conductance_on_those": 100}, "structure_in_r²SCAN": {"repeat_A": [[5.0916, 0.0, 0.0]], "currents'_directions": {"[111]": [1.0, 0.0, 0.0]}, "atoms_A": [["Os", -0.342, 4.077, 5.922], ["Si", 2.082, 3.831, 5.42], ["Si", 0.826, 5.138, 8.167], ["Os", 3.458, 5.108, 8.17], ["Os", 1.944, 2.939, 8.259], ["Si", 4.554, 2.971, 8.205], ["Si", 4.604, 6.435, 6.413], ["Os", 1.963, 5.94, 6.269], ["Si", 0.697, 1.861, 6.305], ["Os", 3.214, 1.996, 6.359]], "their_moments_muB": [0.18, 0.0, -0.02, 0.51, 0.81, -0.02, 0.0, -0.08, -0.02, 0.64]}, "notes_on_the_results": {"doubts": ["An atom moved by 0.9 Å from the ideal cut, so this has partly rebuilt itself, and may no longer have the named faces or the crystal's packing.", "It has moments in r²SCAN, unlike the bulk in these runs. r²SCAN tends to overestimate a metal's moments, so they may be too large or spurious.", "Its moments gain only 20 meV, on few k-points, and weren't checked on denser ones, which removed some such gains in other wires."]}, "run_times": ["r²SCAN relaxation of a bulk crystal, in VASP, 2 runs (2 atoms): 11 to 23 s each on 16 vCPUs (AMD EPYC, Intel Xeon).", "r²SCAN bands of a bulk crystal, in VASP (2 atoms): 184 s on 16 vCPUs (Intel Xeon).", "PBEsol relaxation of a bulk crystal, in VASP, 2 runs (2 atoms): 5 to 8 s each on 16 vCPUs (AMD EPYC).", "PBEsol bands of a bulk crystal, in VASP (2 atoms): 75 s on 16 vCPUs (AMD EPYC).", "RPBE relaxation of a bulk crystal, in VASP, 2 runs (2 atoms): 6 to 12 s each on 16 vCPUs (AMD EPYC).", "RPBE bands of a bulk crystal, in VASP (2 atoms): 102 s on 16 vCPUs (AMD EPYC).", "PBEsol bands with spin–orbit coupling of a bulk crystal, in VASP (2 atoms): 356 s on 16 vCPUs (AMD EPYC).", "PBEsol relaxation of a wire, in VASP, 2 runs (10 atoms): 156 to 240 s each on 16 vCPUs (AMD EPYC, Intel Xeon).", "r²SCAN relaxation of a wire, in VASP, 2 runs (10 atoms): 548 to 2,031 s each on 16 vCPUs (AMD EPYC, Intel Xeon).", "r²SCAN single point of a wire, in VASP, 5 runs (10 atoms): 191 to 421 s each on 16 vCPUs (AMD EPYC, Intel Xeon).", "r²SCAN relaxation of a wire, in VASP, which ended unfinished, 6 runs (10 atoms): 512 to 790 s each on 16 vCPUs (AMD EPYC, Intel Xeon).", "r²SCAN bands of a wire, in VASP (10 atoms): 861 s on 16 vCPUs (Intel Xeon).", "r²SCAN single point of a bulk crystal, in VASP (2 atoms): 39 s on 16 vCPUs (Intel Xeon).", "PBEsol bands of a wire, in VASP (10 atoms): 554 s on 16 vCPUs (Intel Xeon).", "PBEsol single point of a wire, in VASP (10 atoms): 68 s on 16 vCPUs (AMD EPYC).", "PBEsol single point of a bulk crystal, in VASP (2 atoms): 23 s on 16 vCPUs (Intel Xeon).", "RPBE bands of a wire, in VASP (10 atoms): 935 s on 16 vCPUs (AMD EPYC).", "RPBE single point of a wire, in VASP (10 atoms): 163 s on 16 vCPUs (AMD EPYC).", "RPBE single point of a bulk crystal, in VASP (2 atoms): 30 s on 16 vCPUs (AMD EPYC)."]}